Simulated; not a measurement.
{"formula": "Al(OH)2Br·2H2O", "space_group": "C2/c", "property": "refractive index and optical absorption", "method": {"name": "r²SCAN+rVV10 by independent particles, moved to HSE06's gap, without excitons, local fields, phonons or spin–orbit coupling", "program": "dft", "known_error": "In our tests on 54 crystals with direct gaps over 1.2 eV, it missed the refractive index measured below the gap by 3% on average, while Abbe numbers were about a quarter too high, and absorption near the edge was often only half the measured."}, "notes": ["Local fields would lower the index and the absorption most for light polarised perpendicular to its chains.", "The onsets share the error of HSE06's gap. In our tests on 19 crystals other than halides to which it gave over 6 eV, HSE06 missed the measured gap, mostly an edge of absorption, by 0.65 eV on average, and was usually too narrow.", "The remaining notes are on the crystal's structure and ground state.", "The gap in r²SCAN+rVV10 is typically 20 to 30% too narrow, by our tests."], "caution": "Some of these results are doubtful; see the notes after them.", "values": {"refractive_index_at_long_wavelengths": 1.57, "electronic_permittivity": 2.46, "refractive_index_at_589_nm": 1.58, "refractive_index_at_589_nm_by_polarisation": {"along b": 1.56, "at 4° from c": 1.57, "nearly perpendicular to the bc plane": 1.61}, "birefringence_at_long_wavelengths": 0.048, "birefringence_at_589_nm": 0.05, "abbe_number": 52, "onset_of_direct_absorption_at_1_per_μm_eV": 6.36, "onset_above_band_gap_eV": 0.06, "onset_of_direct_absorption_at_10_per_μm_eV": 6.97, "direct_absorption_at_589_nm_per_μm": 0, "efficiency_of_an_ideal_solar_cell_0.5_μm_thick_by_direct_absorption_percent": 0.0}, "structure": {"cell": {"a": 9.068, "b": 13.169, "c": 5.142, "beta": 122.93}, "sites": [["Al", "4e", 0, 0.0502, 0.25], ["O", "8f", 0.1312, 0.0403, 0.6764], ["O", "8f", 0.1448, 0.1639, 0.2708], ["H", "8f", 0.0902, 0.2162, 0.1094], ["H", "8f", 0.2387, 0.0741, 0.8272], ["H", "8f", 0.2424, 0.3507, 0.7038], ["Br", "4e", 0, 0.6553, 0.25]], "relaxed_in": "r²SCAN+rVV10", "starting_structure": "a calculated one from the Alexandria database"}, "ground_state": {"method": "r²SCAN+rVV10", "program": "dft", "energy_above_hull_meV_per_atom": 3, "magnetic_order": "none"}, "notes_on_the_results": {"notes": ["Every transition is moved up by 0.85 eV, which makes the least direct gap 6.30 eV, as in HSE06. That is also its band gap.", "The transition across r²SCAN+rVV10's least direct gap, at Γ, is allowed: its Kane energy 2|p|²/m is 1.88 eV, as a mean over polarisations. Another strong transition lies only 0.11 eV higher, and isn't counted.", "Some polarisation reaches 1 per μm at 6.31 eV, and at 6.44 eV all of them do, a spread of 0.13 eV. The first polarisation lies along b and the last at 19° from a, 90° apart.", "Up to 13 eV, the mean ε₂, smoothed by 0.1 eV, has a peak of 3.7 at 10.0 eV.", "Spin–orbit coupling, which is left out, narrows the least direct gap by 0.12 eV, and may move the onsets by as much."]}, "run_times": {"this_property": ["HSE06 single point with band energies (24 atoms, 24 k-points, bands at 6 k-points): 17 s on 16 vCPUs (Intel Xeon).", "r²SCAN+rVV10 single point with independent-particle optics (24 atoms, 72 k-points, 36-point k-mesh for the optics, 101 bands, k·p interpolation between the k-points): 21 s on 16 vCPUs (Intel Xeon).", "r²SCAN+rVV10 single point with independent-particle optics (24 atoms, 72 k-points, 1 k-point for the optics, 41 empty bands): 13 s on 16 vCPUs (Intel Xeon).", "Together these used 14 vCPU-minutes."]}}